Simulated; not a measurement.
{"formula": "Ba3Pd2", "space_group": "R-3c", "property": "orbital make-up of the electronic states", "method": {"name": "r²SCAN, with Löwdin's projections of the states", "program": "our DFT code", "known_error": "In our tests on 61 crystals, our DFT code and VASP agreed within 0.05 eV on a centre and 1 point on a share nine times in ten, but another choice of orbitals often changes a share by 10 to 60% of itself, and typically moves a centre by 0.1 eV, or by 0.3 for an early metal's d and 0.7 for a metal's p."}, "notes": ["Our DFT code projects the states on free atoms' orbitals, made orthogonal by Löwdin's method, and our own script averages over energy, so counts and shares are approximate.", "A shell's centre is the mean energy of the middle 80% of its filled states, over all its element's atoms, and its marks are the means around their 10% and 90% points. Its count includes its share of the bonds, so a formally empty shell has one too.", "Energies are from the Fermi level, and states are counted down to −12 eV, or −17 for Ba 5p. A shell may have gaps between its marks, so its centre is a mean and needn't be a level. Weight in a distant band can pull a mark far out, and the centre too.", "Densities of states are of both spins, and are converged to about 5%, except beside narrow peaks and in dips. Those at the Fermi level are averaged over about 0.1 eV, so beside a steep edge they take in its tail.", "The rest of the states lies in shells that aren't named, such as most elements' outer s, or in no orbital, as between the atoms. Most metals' empty p shells aren't projected on, so their neighbours' counts and shares take in part of that weight.", "The empty d shell of Ba is projected on for the shares, and not for the counts.", "The d shell of Ba is wide enough to take in part of the neighbours' states, so its weight at the Fermi level can be too high.", "These states are calculated without spin–orbit coupling, which would split Ba 5p."], "caution": "The crystal's structure or ground state is in some doubt; see the notes after the results.", "structure": {"cell": {"a": 7.861, "c": 22.466}, "sites": [["Ba", "18e", 0.3222, 0, 0.25], ["Pd", "12c", 0, 0, 0.1633]], "relaxed_in": "r²SCAN", "starting_structure": "a calculated one from the Alexandria database"}, "values": {"filled_shells": {"Ba 5p": {"electrons_per_atom": 6.0, "centre_eV": -14.13, "lower_mark_eV": -14.3, "upper_mark_eV": -14.0}, "Pd 4d": {"electrons_per_atom": 9.7, "centre_eV": -2.74, "lower_mark_eV": -3.0, "upper_mark_eV": -2.5}}, "states_at_the_fermi_level_per_eV_per_atom": 0.51, "mean_states_per_eV_per_atom_in_ranges_from_the_fermi_level": {"−1.5 to 0 eV": 0.41, "−0.3 to 0 eV": 0.51, "0 to 0.3 eV": 0.6, "0 to 1.5 eV": 1.05}, "shares_at_the_fermi_level_percent": {"Ba 5d": 63, "Pd 4d": 3, "the rest": 34}, "states_at_the_fermi_level_per_eV_per_atom_of_its_element": {"Ba 5d": 0.53, "Pd 4d": 0.043}}, "ground_state": {"method": "r²SCAN", "program": "our DFT code", "energy_above_hull_meV_per_atom": 41, "magnetic_order": "ferromagnetic", "kind_of_order_is_decided_in_this_method": false}, "notes_on_the_results": {"notes": ["Within 1.5 eV of the Fermi level the density of states, per eV and atom and averaged over about 0.1 eV, is highest (2.09) at +1.40 eV. Within 1.5 eV of the Fermi level it is lowest (0.028) at −0.95 eV.", "The remaining notes are on the crystal's structure and ground state.", "Another structure of this formula, one built by analogy with a form of Ca₃Pd₂, in space group R-3, lies 34 meV per atom below the crystal.", "The magnetic order is undecided, since no order with opposed spins was tried. DFT often gives a metal weak moments that the real one lacks, so this one's may not be real."]}, "run_times": {"this_property": ["Our DFT code, r²SCAN single point with density of states, 2 runs (10 atoms, 6×6×6 k-mesh, 10×10×10 k-mesh for the density of states, spin-polarised): 96 s to 1.7 min each on 16 vCPUs (AMD EPYC).", "Of these, the runs added for the analysis of the shells (methods run: r²SCAN) used 26 vCPU-minutes.", "Of these, the runs added for the analysis of the Fermi level (methods run: r²SCAN) used 27 vCPU-minutes.", "A calculation may also rest on runs that weren't added for it."]}}